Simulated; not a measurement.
{"formula": "SrCaN2", "space_group": "C2/m", "property": "magnetic ordering temperature, exchange couplings and magnons", "method": {"name": "r²SCAN linear response, with a classical Monte Carlo", "program": "The DFT code and UppASD 6.0.2", "known_error": "Our tests had too few crystals with such spins to give its error."}, "notes": ["The spins are turned slightly, with all the electrons free to relax, and the energy is mapped on E = −Σ J e·e over pairs of unit vectors, so a positive J favours parallel spins.", "The response is on a k-mesh of 100 points, with 172 empty bands and a smearing of 0.05 eV.", "The Curie–Weiss temperature is much rougher than an ordering temperature, and can have the wrong sign where couplings compete.", "With the same couplings, quantum spins S would have mean-field and Curie–Weiss temperatures (S + 1)/S times as large as these classical ones.", "An element's sites are numbered as they come in the structure.", "The remaining notes are on the crystal's structure and ground state.", "r²SCAN can choose the wrong magnetic order, or give one to a crystal that really has none."], "caution": "Some of these results are doubtful; see the notes after them.", "structure": {"cell": {"a": 13.348, "b": 3.723, "c": 6.477, "beta": 99.13}, "sites": [["Sr", "4i", 0.1387, 0, 0.3964], ["Ca", "4i", 0.3334, 0, 0.1266], ["N", "4i", 0.2593, 0, 0.7623], ["N", "4i", 0.4736, 0, 0.4119]], "relaxed_in": "r²SCAN", "starting_structure": "a calculated one, made by putting other elements into a structure from the Materials Project or the Crystallography Open Database and relaxing it with the learned potential PET-OMat"}, "values": {"neel_temperature_K": null}, "ground_state": {"method": "r²SCAN", "program": "dft", "energy_above_hull_meV_per_atom": 5, "magnetic_order": "antiferromagnetic"}, "notes_on_the_results": {"notes": ["None of the figures below is given as a value, since its spins lie on molecules or small clusters, whose atoms turn together, and the model takes each atom for a spin of its own.", "In this calculation it is an insulator. Its spins are N2 0.84 μB, with what they induce around them.", "The chief couplings in meV, each with the first atom's number of such neighbours and how their spins lie: N2–N2 +234.9 (1 at 1.24 Å, parallel), −5.8 (2 at 3.72 Å, opposed), −8.6 (2 at 3.93 Å, opposed), −0.26 (4 at 6.93 Å, half opposed), −2.7 (1 at 7.55 Å, opposed), +1.0 (2 at 7.55 Å, parallel).", "All of one atom's couplings add up to: N2 +274 meV. In such a sum each counts as positive where it favours this order. The model fades them out between 7 and 14 Å, and each sum is of the faded ones, though the chief couplings are given whole. In the model, parallel spins lie 38 meV per spin above this order, with the structure held.", "In the model this order is stable against every small turn, so no spiral, canting or other order lies lower.", "In a classical Monte Carlo (UppASD) it orders at 128 K, against 1060 K in mean field. In one direction its order has next to no stiffness, since its layers or chains are hardly coupled or since couplings cancel, and a lone layer or chain of such spins never quite orders. So the Monte Carlo's figure is only an estimate: the temperature at which the order spreads across the finite sample that was simulated, or across one of its layers. Whether and where the real crystal orders would depend on its anisotropy and on quantum fluctuations, which are left out. The Curie–Weiss temperature is +764 K.", "Magnons, by UppASD's linear spin-wave theory without anisotropy: their band is 1210 meV wide, and long waves travel at 55 km/s in the fastest direction. The long waves' speed in the slowest direction couldn't be settled. The highest magnons lie above this calculation's gap of about 0.72 eV, though the theory assumes that they lie far below the electrons' own excitations. So their bandwidth may be far too high.", "The remaining notes are on the crystal's structure and ground state.", "Where a spin is spread over several atoms, as here, the gap in r²SCAN was typically about half of HSE06's in our tests."]}, "run_times": {"this_property": ["r²SCAN single point (16 atoms, 48 k-points, spin-polarised, light settings): 9 s on 16 vCPUs (AMD EPYC).", "r²SCAN single point with exchange couplings (16 atoms, 100 k-points, spin-polarised): 14 min on 16 vCPUs (AMD EPYC).", "UppASD, classical Heisenberg Monte Carlo temperature scan with the model's ground state and spin waves (4 spins and 290 couplings per cell, supercells of some thousands of spins): 41 s on 16 vCPUs (AMD EPYC).", "Together these used 3.9 vCPU-hours."]}}